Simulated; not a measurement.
{"formula": "Sc2MgCo2", "space_group": "P4/m", "property": "magnetic ground state among collinear orders", "method": {"name": "r²SCAN", "program": "dft", "known_error": "On metals of V to Ni other than oxides and halides in our tests, it told rightly whether a magnet has a net moment or is an antiferromagnet in 82 of 96, made strong magnets' net moments 14% too large on average, and gave moments to 13 of 22 that have no magnetic order. Its competing phases and elements may have used any of our builds. Put on one zero, their energies agreed within 0.13 meV per atom in nine of ten, but about one magnetic run in fifty ended in another state."}, "notes": ["The moments are spins alone, and a site's is that within a sphere whose radius is about 0.4 of its atom's shortest bond.", "A label such as Mg1 counts that element's sites, in the structure's order.", "The polarisation is averaged over about 0.1 eV.", "Moments that are too large can reverse the polarisation's sign, as they do in iron.", "r²SCAN puts the magnetic metals Cr, Fe and Co too low in energy beside many of their compounds, so one that has been made can seem unstable, most of all where that element is among its competing phases.", "In our tests r²SCAN made most magnetic metals' net moments too large, a few by over half. A weak moment can be several times too large, and even a large one may not be real."], "caution": "Some of these results are doubtful; see the notes after them.", "structure": {"cell": {"a": 7.209, "c": 3.342}, "sites": [["Sc", "4j", 0.1437, 0.3364, 0], ["Mg", "1b", 0, 0, 0.5], ["Mg", "1d", 0.5, 0.5, 0.5], ["Co", "4k", 0.1554, 0.6223, 0.5]], "relaxed_in": "r²SCAN", "starting_structure": "a calculated one from the Alexandria database"}, "values": {"magnetic_order": "ferromagnetic", "kind_of_order_is_decided_in_this_method": true, "net_moment_μB_per_formula_unit": 1.08, "magnetisation_T": 0.14, "site_moments_μB": {"Sc": -0.31, "Mg1": -0.06, "Mg2": -0.05, "Co": 1.35}, "spin_polarisation_at_fermi_level_percent": 34, "list_of_orders_from_another_structure_or_filling": [{"order": "parallel spins", "energy_meV_per_magnetic_atom": 0}, {"order": "spins opposed in all of the Co–Co pairs at 2.76 Å, none at 3.39 Å, half at 3.93 Å and none at 5.55 Å", "energy_meV_per_magnetic_atom": 31}, {"order": "spins opposed in none of the Co–Co pairs at 2.76 Å, none at 3.39 Å, half at 3.93 Å and all at 5.55 Å", "energy_meV_per_magnetic_atom": 34}, {"order": "spins opposed in none of the Co–Co pairs at 2.76 Å, none at 3.39 Å, all at 3.93 Å and none at 5.55 Å", "energy_meV_per_magnetic_atom": 60}]}, "ground_state": {"method": "r²SCAN", "program": "dft", "energy_above_hull_meV_per_atom": 125}, "notes_on_the_results": {"notes": ["By their coarse meshes of k-points, the list's energies can be several meV off.", "The runs in the list of orders had another structure, spin state or filling of the orbitals than the ground state, so their energies don't measure the coupling of its spins.", "The crystal's relaxation began in space group P4/mbm with 10 atoms in the primitive cell, and didn't keep that symmetry.", "The opposed moments on Sc are too small to count in the order's name, and over 0.5 μB they would make it ferrimagnetic.", "This is the lowest state found from 12 collinear starts. The list's distances and energies, per Co, are from rougher runs with fewer k-points, on the structure to which parallel spins first relaxed. With the two compared states relaxed and with the full k-points, the best other state lies 42 meV per Co higher. The list leaves out further states, from +72 up.", "Parallel spins gain 46 meV per Co by a distortion that changes the crystal's symmetry, to which an opposed order led, and the comparison allows for that.", "It isn't a half-metal: the minority spin has a gap of 0.08 eV, but the Fermi level lies 0.13 eV below it."]}}